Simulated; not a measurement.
{"reaction": "Ir(iPr-amd)(C2H4)2 + H2 → IrH(C2H4)2 + HiPr-amd", "what": "Exchange of iPr-amd in (N,N'-diisopropylacetamidinato)bis(ethylene)iridium with H2, in the gas", "ligands": {"iPr-amd": "N,N'-diisopropylacetamidinato", "C2H4": "ethylene"}, "about": "Each species is calculated as one uncharged molecule in vacuum, in its lowest form found, whatever its form in a real solid, liquid or vapour. Molecules are chosen to fill series, and some have never been made.", "series": ["Exchange of X in Ir(C2H4)2X with H2, in the gas"], "method": {"program": "The DFT code, in Gaussian basis sets, with all electrons and scalar relativity (X2C).", "structures": "Shapes, conformers and spins were searched with the learned potential OrbMol-v2. The lowest few of each spin were then relaxed in PBE0-D3(BJ), which also gave the harmonic vibrations. That used x2c-TZVPPall on C and H, and the energies' basis on other atoms.", "energies": "Single points on those structures, each with a search for lower electronic states, in x2c-TZVPPall (quadruple zeta from K on) with added diffuse functions, and with no counterpoise correction. Open shells are unrestricted, and so is a singlet where that lowers it. Each species has the spin that is lowest in ωB97M-V, which is the main method. ωB97M(2) is a double hybrid. Its second-order term can fail badly for a partly filled d shell, above all in the first row.", "CCSD(T)": "On restricted Hartree–Fock orbitals, in x2c-TZVPPall, plus MP2's change on going to x2c-QZVPPall with added diffuse functions. Hf to Hg instead have cc-pwCVTZ-PP and cc-pwCVQZ-PP, with core potentials. The valence is correlated, with any shells just under it, and the rest is frozen. It isn't extrapolated to a complete basis.", "thermal_terms": "An ideal gas at 1 bar, of rigid rotors with PBE0-D3(BJ)'s unscaled harmonic vibrations. The entropy of modes under about 100 cm⁻¹ is damped by Grimme's formula. Only one conformer counts, so entropies and free energies of floppy molecules are rough. All the methods share these terms, and the spin–orbit shift.", "charges_and_bond_orders": "Intrinsic charges and spin populations come from the DFT code's own form of intrinsic atomic orbitals, and bond orders are Wiberg–Mayer indices in similar orbitals.", "spin_orbit_coupling": "Its shift is that of self-consistent two-component PBE0, in a triple-zeta basis with spin–orbit core potentials on heavy atoms. A light degenerate radical has its first-order lowering instead, and a free F, Cl or Br atom has its hydride's shift plus that lowering (an atom's from the DFT code's built-in PBE atom)."}, "check_against_measurements": "This reaction counts as unchecked, as the check had too few cases like it. On 30 measured exchange enthalpies (nearly all the mean, per ligand, of replacing all of a centre's halides, methyls or hydrides with HF or water), ωB97M-V is off by a mean of 5 kJ/mol (11%), and passes the marks that were set beforehand.", "check_of_the_search": "Of 139 random reactions that were searched again, with 2.5 times the effort and other random starts, 0 of 263 species and 2 of 32 saddles came out over 4 kJ/mol lower. The largest fall in a barrier was 41 kJ/mol (13%). The reaction enthalpies moved by a mean of 0.1 kJ/mol (0.04%). That leaves out 1 whose repeat hadn't ended.", "products_less_reactants": {"enthalpy_at_298_K_kJ_per_mol": {"ωB97M-V": 107.9, "PBE0-D3(BJ)": 100.2, "r²SCAN-D4": 102.6, "ωB97M(2)": 131.2, "CCSD(T)": 124.4}, "agreement": "The 5 values agree on its sign. They span 31 kJ/mol, or 29% of ωB97M-V's.", "its_parts_kJ_per_mol": {"ωB97M-V electronic energy": 96.5, "spin–orbit shift": 0.7, "PBE0-D3(BJ) zero-point energy": 14.3, "heating to 298 K": -3.6}, "PBE0-D3(BJ)_entropy_at_298_K_J_per_mol_K": 106, "ωB97M-V_Gibbs_energy_at_1_bar_kJ_per_mol": {"298 K": 76, "500 K": 55, "700 K": 35}, "D3(BJ)_dispersion's_part_of_PBE0's_value_kJ_per_mol": 33.5}, "barrier": {"path": "One step, in the reactant's spin, in which one molecule of the co-reactant binds to the centre, and passes a hydrogen to the leaving ligand's donor atom. No other mechanism was searched, and one may be faster. Oxidative addition followed by reductive elimination, a common path on a centre with d electrons to spare, wasn't searched.", "no_result": "The learned potential OrbMol-v2 found a saddle point, but neither PBE0-D3(BJ) nor ωB97M-V gave one from it that joins these reactants and products. That doesn't show that there is none."}, "species": [{"species": "Ir(iPr-amd)(C2H4)2", "name": "(N,N'-diisopropylacetamidinato)bis(ethylene)iridium", "formula": "C12H25IrN2", "spin": "singlet", "spins_tried": ["singlet", "triplet"], "starts_relaxed": {"by the learned potential": 58, "by DFT, until clearly higher": 2}, "in_PBE0-D3(BJ)": {"bonds_to_the_centre": [{"ligand": "iPr-amd", "count": 1, "binds": "by 2 of its 2 possible donor atoms", "distances_Å": {"Ir–N": [2.077, 2.09]}, "sum_of_those_bonds'_orders": 0.87, "ligand's_intrinsic_charge_e": -0.32}, {"ligand": "C2H4", "count": 2, "binds": "by 2 of its 2 possible donor atoms", "distances_Å": {"Ir–C": [2.09, 2.109]}, "sum_of_those_bonds'_orders": 1.22, "ligand's_intrinsic_charge_e": -0.2}], "angles_degrees": {"C2H4–Ir–C2H4": [92], "C2H4–Ir–N": [102, 103, 165], "N–Ir–N": [63]}, "centre's_charge_e": {"intrinsic": 0.71, "Bader": 0.74}, "dipole_moment_D": 3.13, "highest_filled_level_eV": -5.47, "orbital_gap_eV": 4.5, "zero_point_energy_kJ_per_mol": 931.9, "entropy_at_298_K_J_per_mol_K": 585, "strongest_harmonic_infrared_bands_[cm⁻¹,km/mol]": [[1459, 84], [1538, 185], [1570, 208], [3119, 96], [3132, 140]], "atoms_Å": "Ir 0.000 0.000 0.000; C -3.173 0.654 2.456; C -2.336 1.675 1.696; C -3.035 2.129 0.426; N -1.021 1.161 1.387; C 0.013 1.207 2.213; C -0.013 1.744 3.607; N 1.097 0.699 1.635; C 2.263 0.321 2.406; C 3.518 0.382 1.554; C 2.096 -1.062 3.026; H -3.297 -0.253 1.861; H -4.164 1.052 2.684; H -2.693 0.371 3.394; H -2.224 2.563 2.331; H -3.982 2.615 0.667; H -2.411 2.834 -0.124; H -3.249 1.282 -0.226; H 0.796 2.460 3.752; H -0.957 2.230 3.834; H 0.134 0.934 4.324; H 2.387 1.046 3.221; H 4.404 0.223 2.172; H 3.504 -0.394 0.787; H 3.607 1.352 1.062; H 1.951 -1.807 2.242; H 2.976 -1.340 3.609; H 1.224 -1.101 3.682; C -1.644 -1.014 -0.799; C -1.215 -0.044 -1.723; H -1.455 -2.065 -0.986; H -2.520 -0.831 -0.184; H -1.754 0.890 -1.845; H -0.691 -0.366 -2.618; C 1.588 -0.286 -1.334; C 1.200 -1.531 -0.801; H 1.347 -0.034 -2.361; H 2.466 0.224 -0.954; H 1.798 -2.011 -0.032; H 0.656 -2.232 -1.428"}}, {"species": "H2", "name": "hydrogen", "formula": "H2", "smiles": "[H][H]", "spin": "singlet"}, {"species": "IrH(C2H4)2", "name": "bis(ethylene)hydridoiridium", "formula": "C4H9Ir", "spin": "singlet", "spins_tried": ["singlet", "triplet"], "starts_relaxed": {"by the learned potential": 38, "by DFT, until clearly higher": 3}, "in_PBE0-D3(BJ)": {"bonds_to_the_centre": [{"ligand": "H", "count": 1, "distances_Å": {"Ir–H": 1.525}, "bond_order": 0.92, "relaxed_force_constant_N_per_m": 357, "ligand's_intrinsic_charge_e": 0.02}, {"ligand": "C2H4", "count": 2, "binds": "by 2 of its 2 possible donor atoms", "distances_Å": {"Ir–C": [2.09, 2.13]}, "sum_of_those_bonds'_orders": 1.16, "ligand's_intrinsic_charge_e": -0.19}], "angles_degrees": {"C2H4–Ir–C2H4": [175], "C2H4–Ir–H": [93]}, "centre's_charge_e": {"intrinsic": 0.35, "Bader": 0.31}, "dipole_moment_D": 0.83, "highest_filled_level_eV": -5.64, "orbital_gap_eV": 4.05, "zero_point_energy_kJ_per_mol": 303.2, "entropy_at_298_K_J_per_mol_K": 354, "strongest_harmonic_infrared_bands_[cm⁻¹,km/mol]": [[432, 24], [983, 20], [1254, 62], [1532, 15], [3092, 16]], "atoms_Å": "Ir 0.000 0.000 0.000; H -0.621 1.202 -0.704; C 0.423 -1.398 -1.496; C 0.909 -0.153 -1.920; H 1.107 -2.124 -1.054; H -0.478 -1.828 -1.918; H 0.383 0.406 -2.683; H 1.962 0.092 -1.824; C 0.052 0.479 2.034; C -1.231 0.777 1.554; H 0.228 -0.456 2.566; H 0.772 1.262 2.249; H -2.056 0.091 1.718; H -1.525 1.806 1.387"}}, {"species": "HiPr-amd", "name": "N,N'-diisopropylacetamidine", "formula": "C8H18N2", "smiles": "CC(=NC(C)C)NC(C)C", "spin": "singlet"}], "run_times": ["search over shapes, conformers and spins, with the learned potential OrbMol-v2, 4 runs (2 to 40 atoms): 10 to 1,069 s each on 4 vCPUs (AMD EPYC).", "PBE0-D3(BJ) relaxations and vibrations, in the DFT code, 2 runs (28 to 40 atoms): 95 to 666 s each on 16 vCPUs (AMD EPYC).", "single points in four functionals, with PBE0's charges and bond orders, in the DFT code, 2 runs (28 to 40 atoms): 60 to 383 s each on 16 vCPUs (AMD EPYC).", "PBE0-D3(BJ) relaxations and vibrations, in the DFT code (2 atoms): 3 s on 4 vCPUs (AMD EPYC).", "single points in four functionals, with PBE0's charges and bond orders, in the DFT code (2 atoms): 10 s on 4 vCPUs (AMD EPYC).", "PBE0-D3(BJ) relaxations and vibrations, in the DFT code (14 atoms): 262 s on 8 vCPUs (AMD EPYC).", "single points in four functionals, with PBE0's charges and bond orders, in the DFT code (14 atoms): 244 s on 8 vCPUs (AMD EPYC).", "PBE0 single points without and with spin–orbit coupling, in the DFT code (40 atoms): 25 s on 16 vCPUs (AMD EPYC).", "CCSD(T) in a triple-zeta basis, and MP2 in a quadruple-zeta one, in the DFT code, 2 runs (28 to 40 atoms): 29 to 197 s each on one H200.", "PBE0 single points without and with spin–orbit coupling, in the DFT code, 2 runs (2 to 14 atoms): 3 to 14 s each on 4 vCPUs (AMD EPYC).", "CCSD(T) in a triple-zeta basis, and MP2 in a quadruple-zeta one, in the DFT code (2 atoms): 3 s on 4 vCPUs (AMD EPYC).", "CCSD(T) in a triple-zeta basis, and MP2 in a quadruple-zeta one, in the DFT code (14 atoms): 85 s on 16 vCPUs (AMD EPYC).", "PBE0 single points without and with spin–orbit coupling, in the DFT code (28 atoms): 14 s on 8 vCPUs (AMD EPYC).", "search for the saddle point, with the learned potential OrbMol-v2 (42 atoms): 3,085 s on 4 vCPUs (AMD EPYC).", "PBE0-D3(BJ) saddle search and vibrations, in the DFT code (42 atoms): 2,742 s on 16 vCPUs (AMD EPYC).", "ωB97M-V saddle search, relaxations and vibrations, in the DFT code (42 atoms): 1,645 s on 32 vCPUs (AMD EPYC)."]}